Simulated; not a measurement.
{"formula": "Ba5P2", "space_group": "C2/c", "property": "plasma frequency and Fermi velocity", "method": {"name": "r²SCAN+rVV10", "program": "The DFT code and BoltzTraP2 26.3.1", "known_error": "In our tests on 28 metals, its plasma frequencies missed the measured ones by 13% in the median and were mostly too high, most of all in the magnets Fe and FeSn, at 1.7 and 2.6 times the measured."}, "notes": ["BoltzTraP2 interpolated the bands from 2261 irreducible k-points. The sums over the Fermi surface are at 300 K, without spin–orbit coupling. The plasma frequency is Drude's, unscreened. All electrons are taken to have one mean free path λ, which isn't calculated. Correlations that make electrons heavier are left out.", "These are the figures of the magnetic order that is given, and can change much with that order."], "caution": "The crystal's structure or ground state is in some doubt; see the notes after the results.", "values": {"plasma_frequency_eV": 1.05, "rms_fermi_velocity_1e5_m_per_s": 1.76, "resistivity_times_mean_free_path_1e-16_ohm_m2": 85.8, "lowest_plasma_frequency_eV": 0.85, "highest_plasma_frequency_eV": 1.28, "resistivity_times_mean_free_path_along_best_axis_1e-16_ohm_m2": 63.4, "resistivity_times_mean_free_path_along_worst_axis_1e-16_ohm_m2": 117, "spin_polarisation_of_current_percent": 96}, "structure": {"cell": {"a": 17.63, "b": 7.455, "c": 8.566, "beta": 97.42}, "sites": [["Ba", "4e", 0, 0.0824, 0.25], ["Ba", "8f", 0.0879, 0.3966, 0.9225], ["Ba", "8f", 0.2182, 0.0776, 0.3307], ["P", "8f", 0.1061, 0.1965, 0.59]], "relaxed_in": "r²SCAN+rVV10", "starting_structure": "a calculated one from the Alexandria database"}, "ground_state": {"method": "r²SCAN+rVV10", "program": "dft", "energy_above_hull_meV_per_atom": 35, "magnetic_order": "ferromagnetic", "kind_of_order_is_decided_in_this_method": false}, "notes_on_the_results": {"notes": ["The plasma frequency is 1.28 eV at 7° from [101], 0.98 at 27° from c and 0.85 along b, with a root mean square of 1.05.", "The resistivity times λ is 63.4 × 10⁻¹⁶ Ω m² at 20° from the normal to the bc plane, 93.8 at 20° from c and 117 along b, with a harmonic mean of 85.8.", "The mean plasma frequency is 1.04 eV for the majority spin and 0.15 eV for the minority spin, which add in squares. In these sums the two spins have 0.50 and 0.05 states per eV and atom, with root-mean-square velocities of 1.82 and 0.88 × 10⁵ m/s. With one relaxation time, the current's spin polarisation is 96%, in favour of the majority spin.", "The remaining notes are on the crystal's structure and ground state.", "The crystal's strongest bonds, judged by their lengths, formed layers before its relaxation, and now form a three-dimensional network.", "DFT often gives a metal weak moments that the real one lacks, so this one's may not be real."]}, "run_times": {"this_property": ["r²SCAN+rVV10 single point with band energies, 11 runs (14 atoms, 162 k-points, spin-polarised): from 48 s (bands at 50 k-points) to 2.4 min (bands at 754 k-points) on 16 vCPUs, summing to 22 min.", "BoltzTraP2, band interpolation and Boltzmann transport, 5 runs (14 atoms): from 2 s (13 bands, 50 irreducible k-points) to 31 s (14 bands, 2,261 irreducible k-points) on 4 vCPUs (AMD EPYC), summing to 47 s.", "Together these used 5.8 vCPU-hours."]}}